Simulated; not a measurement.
{"formula": "WO3", "space_group": "Pbcn", "property": "point defect", "of": {"defect": "Nb on W's site"}, "method": {"name": "r²SCAN supercell at one k-point, searched from several starting structures in PBEsol, relaxed in VASP, given its energies by single points in our DFT code, corrected for its size, and set against HSE06's band edges", "program": "VASP 6.6.1 for the supercells' structures, with our DFT code for their energies, our DFT code for the band edges and the permittivity, and pydefect 0.10.1 for the correction", "known_error": "Twenty-four acceptors' levels were 0.26 eV from measured ones on average, and mostly too deep; formation energies were 0.5 eV off for Schottky and Frenkel pairs, nearly all in halides, and a like calculation of neutral oxygen vacancies was 0.8 eV off. All those tests but the oxygen vacancies' had VASP's energies for the supercells, and not our DFT code's. The cells weren't relaxed again in our DFT code, which would usually change the energies only slightly."}, "notes": ["Charges from +3 to −1 were calculated, in a supercell of 64 atoms whose images lie 10.5 Å apart. There, at one mean-value k-point, away from Γ, VASP relaxed 14 defect structures with PBEsol, and then, with r²SCAN, the best at each charge that the defect held. A relaxation stops, often at its first step in the second functional, once it is predicted to gain under 4 meV more in the first or 8 meV in the second, and that gain is counted. One that runs out of steps may have up to 50 meV left. The size correction (after Kumagai and Oba) uses a static permittivity of 11 to over 200 by axis.", "Where Nb has a partly filled d or f shell, its levels are less sure, since r²SCAN misplaces such a shell.", "Its structure at a charge of +1 isn't described here, and may differ by bonds that are broken or made. Only the nearest neighbours are listed, so longer bonds may be left out. In such a compound of W, HSE06's gap may be too wide as well as too narrow, and the levels' depths err with it. The edges' error also passes into the formation energies of charged states, and of those with a shallow or localised carrier.", "The remaining notes are on the crystal's structure and ground state.", "A measured crystal that otherwise matches it is reported with a distortion to a lower symmetry, which the calculated one lacks.", "The gap in r²SCAN is typically 20 to 30% too narrow, by our tests."], "caution": "Some of these results are doubtful; see the notes after them.", "values": {"host_band_gap_eV": 2.88, "stable_charges": null, "transition_levels": [{"charges": "+2/+1", "above_valence_band_eV": null, "below_conduction_band_eV": null}, {"charges": "+1/-1", "above_valence_band_eV": null, "below_conduction_band_eV": null}], "formation_energy_with_fermi_level_at_valence_band_top_eV": {"+2": null, "+1": null, "-1": 2.67}, "formation_energy_with_fermi_level_in_mid_gap_eV": 1.23, "growth_for_these_energies": {"favours_the_defect": "most", "chemical_potentials_from_elements_at_0_K_eV": {"Nb": -7.38, "W": -5.95}, "in_equilibrium_with": ["O₂ gas at 1000 K and 1 bar", "solid Nb₁₂WO₃₃ from the Materials Project"]}, "unpaired_electrons": {"+2": null, "+1": 0, "-1": 0}}, "structure": {"cell": {"a": 7.338, "b": 7.769, "c": 7.58}, "sites": [["W", "8d", 0.2482, 0.2181, 0.0279], ["O", "8d", 0.0004, 0.2206, 0.9655], ["O", "8d", 0.2144, 0.2424, 0.2594], ["O", "8d", 0.2181, 0.4948, 0.0122]], "relaxed_in": "r²SCAN", "starting_structure": "a calculated one from the Materials Project"}, "ground_state": {"method": "r²SCAN", "program": "our DFT code", "energy_above_hull_meV_per_atom": 0, "magnetic_order": "none"}, "notes_on_the_results": {"notes": ["Aligned by the mean electrostatic potential, HSE06's valence-band top lies 0.68 eV below r²SCAN's, and its conduction-band bottom 0.30 eV above r²SCAN's, whose gap is 1.90 eV with the supercell's settings. These values leave out spin–orbit coupling, which narrows the ground state's gap by 0.07 eV. Unless it is said below, a deep level stays put while those edges move, so its depth changes by that edge's shift.", "The formation energies and levels are from single points in our DFT code with r²SCAN, at the same k-point, on the structures that VASP relaxed: the perfect cell's and the defect's at charges of +3, +2, +1, 0 and −1, and also as the trapped hole distorts it. The elements' energies are our DFT code's too, as the chemical potentials are. The structures, the spins and the orbitals that decide which states count are VASP's. So are r²SCAN's own gap and band edges above.", "At a charge of −1, it has 6 O at 1.83 to 2.23 Å, where W had 6 O at 1.76 to 2.16 Å. At a charge of +2, with one unpaired electron and 89% of the atoms' spin on two O, it has 6 O at 1.86 to 2.20 Å, where W had 5 O at 1.76 to 2.08 Å, and lies 0.5 Å off the site, and one O atom has moved 1.4 Å off its site.", "These further numbers aren't settled. A state at a charge of +3 isn't counted, since this method can't put a further, loosely held hole on the same footing as the trapped first one. The distortion that traps the hole costs 0.79 eV, so that its light would peak at 1.50 eV.", "The closed shell at a charge of +1 came out unstable beside a stable open one, from whose structure it wasn't started. So a lower form or spin of it may have been missed, and its energy and levels aren't settled.", "These numbers aren't settled, and are only for information. With the Fermi level at the valence-band top, the formation energy came out at 1.04 eV at a charge of +1.", "With the Fermi level at the valence-band top, the formation energy is 2.09 eV at a charge of 0. By these runs that charge is never stable.", "O₂ is taken as no richer than at 1000 K and 1 bar, and all else is at 0 K. With the Fermi level near enough to the valence-band top, or less than 0.21 eV below the conduction-band bottom, its energy is below zero, so it would form until it had pushed the Fermi level back.", "With two or more holes, this defect may have a lower structure than the search found, since two O atoms can then bond, and not every pair was tried. So the values that this is likeliest to change aren't given, and the others are for the structures that were found."]}, "run_times": {"this_property": ["Our DFT code, HSE06 single point (32 atoms, 3×3×3 k-mesh): 70 s on 16 vCPUs (AMD EPYC).", "Our DFT code, r²SCAN single point with band energies (32 atoms, 54 k-points, bands at 4 k-points): 9 s on 16 vCPUs (AMD EPYC).", "Our DFT code, r²SCAN single point with band energies (32 atoms, 54 k-points, bands at 12 k-points): 1.7 min on 4 vCPUs (Intel Xeon).", "Our DFT code, r²SCAN DFPT Γ-point phonons, permittivity and Born charges with their ground state (32 atoms, 36 k-points, further k-points of its own for the field's response): 3.5 min on 16 vCPUs (AMD EPYC).", "Our DFT code, r²SCAN DFPT Γ-point phonons with their ground state (32 atoms, 128 k-points): 3.9 min on 16 vCPUs (AMD EPYC).", "pydefect, finite-size charge corrections, 25 runs: 2 to 5 s each on 4 vCPUs, summing to 77 s.", "Our DFT code, r²SCAN single point, 7 runs (64 atoms, 1 k-point): from 28 s to 1.7 min (spin-polarised) on 4 vCPUs (Intel Xeon), summing to 6.6 min.", "Its runs, timed or not, include those on the perfect crystal, and any on an element, but not those behind its hull of competing phases."]}}